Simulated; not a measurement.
{"formula": "MgSiO3", "space_group": "Pnma", "property": "point defect", "of": {"defect": "interstitial H"}, "method": {"name": "r²SCAN supercell at one k-point, searched from several starting structures in PBEsol, corrected for its size, and set against HSE06's band edges", "program": "VASP 6.6.1, with our DFT code for the band edges and the permittivity, and pydefect 0.10.1 for the correction", "known_error": "Hydrogen's levels were 0.07 eV from measured ones on average in eight semiconductors, though in wide gaps it came out deep where a shallow state is also seen; formation energies were 0.5 eV off for Schottky and Frenkel pairs, nearly all in halides, and a like calculation of neutral oxygen vacancies was 0.8 eV off."}, "notes": ["Charges from +1 to −1 were calculated, in a supercell of 80 atoms whose images lie 9.5 Å apart. There, at one mean-value k-point, away from Γ, VASP relaxed twelve defect structures with PBEsol, and then, with r²SCAN, the best at each charge that the defect held. A relaxation stops, often at its first step in the second functional, once it is predicted to gain under 4 meV more in the first or 8 meV in the second, and that gain is counted. One that runs out of steps may have up to 50 meV left. The size correction (after Kumagai and Oba) uses a static permittivity of 13 to 24 by axis.", "Only its likeliest places were calculated, so a lower one may have been missed. Only the nearest neighbours are listed, so longer bonds may be left out. HSE06 often makes so wide a gap too narrow, by a few tenths of an eV or, in the widest, by over 2 eV, so levels may lie further from one edge or both than is given, and one just inside the true gap may be missed. The edges' error also passes into the formation energies of charged states, and of those with a shallow or localised carrier.", "The remaining notes are on the crystal's structure and ground state.", "The measured crystal that matches it was made under high pressure, and may be only metastable at normal pressure.", "A real form can lie above another if it is made at high pressure or temperature. DFT can also misrank two forms, as r²SCAN puts rutile above anatase, and hcp Co above bcc.", "The gap in r²SCAN is typically 20 to 30% too narrow, by our tests."], "structure": {"cell": {"a": 4.933, "b": 6.899, "c": 4.774}, "sites": [["Mg", "4c", 0.0576, 0.25, 0.4849], ["Si", "4a", 0, 0, 0], ["O", "4c", 0.466, 0.25, 0.6034], ["O", "8d", 0.2015, 0.5534, 0.6965]], "relaxed_in": "r²SCAN", "starting_structure": "a measured one from the Crystallography Open Database"}, "values": {"host_band_gap_eV": 7.93, "stable_charges": [1, -1], "transition_levels": [{"charges": "+1/-1", "above_valence_band_eV": 6.03, "below_conduction_band_eV": 1.91}], "formation_energy_with_fermi_level_at_valence_band_top_eV": {"+1": -1.49, "0": 5.39, "-1": 10.56}, "formation_energy_with_fermi_level_in_mid_gap_eV": 2.47, "growth_for_these_energies": {"favours_the_defect": "most", "chemical_potentials_from_elements_at_0_K_eV": {"H": -0.71}, "in_equilibrium_with": ["H₂ gas at 1000 K and 1 bar"]}}, "ground_state": {"method": "r²SCAN", "program": "our DFT code", "energy_above_hull_meV_per_atom": 201, "magnetic_order": "none"}, "notes_on_the_results": {"notes": ["Aligned by the mean electrostatic potential, HSE06's valence-band top lies 0.93 eV below r²SCAN's, and its conduction-band bottom 0.14 eV above r²SCAN's, whose gap is 6.87 eV with the supercell's settings. Unless it is said below, a deep level stays put while those edges move, so its depth changes by that edge's shift.", "The level (+1/−1) takes more than one electron at once (negative U), and there the charge 0 lies 0.86 eV higher.", "At a charge of +1, it has 1 O at 1.07 Å. At a charge of −1, it has 1 Si at 1.51 Å and 1 Mg at 1.62 Å.", "H₂ is taken as no richer than at 1000 K and 1 bar, and all else is at 0 K. Steam and hydrogen's other gaseous compounds are counted only as solids at 0 K, so in a crystal that hydrogen reduces easily the true formation energy is higher. With the Fermi level less than 1.49 eV above the valence-band top its energy is below zero, so it would form until it had pushed the Fermi level back.", "The remaining notes are on the crystal's structure and ground state.", "The crystal lies 201 meV per atom above another structure of this formula, a measured one (COD 1548551) in space group P2_1/c."]}, "run_times": {"this_property": ["Our DFT code, r²SCAN single point (20 atoms, 72 k-points): 11 s on 4 vCPUs (Intel Xeon).", "Our DFT code, HSE06 single point with band energies (20 atoms, 32 k-points, bands at 1 k-point): 34 s on 16 vCPUs (Intel Xeon).", "Our DFT code, r²SCAN single point with band energies (20 atoms, 108 k-points, bands at 4 k-points): 12 s on 4 vCPUs (Intel Xeon).", "Our DFT code, r²SCAN DFPT Γ-point phonons, permittivity and Born charges with their ground state (20 atoms, 72 k-points, further k-points of its own for the field's response): 28 s on 16 vCPUs (AMD EPYC).", "pydefect, finite-size charge corrections, 12 runs: 2 s each on 4 vCPUs (Intel Xeon), summing to 24 s.", "Its runs, timed or not, include those on the perfect crystal, and any on an element, but not those behind its hull of competing phases."]}}